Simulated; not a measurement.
{"series": "Ions by the loss of X from Mg(OtBu)X, in the gas", "what_changes": "the ligand X", "about": "These values are gathered from the members' own records, and the series may have further members that aren't given here. A pair of members is compared in the methods that have both. The methods disagree on it if two put it in opposite orders, each by more than any stated margin, and it's otherwise too close to tell if one is within that margin. Signs are counted likewise. A percentage is null where the mean size is within the margin. Agreement between methods doesn't show that they're right.", "quantities": [{"quantity": "the threshold at 0 K of dissociative attachment, with the electron on what is lost, in eV", "methods_and_checks": ["A threshold is the least energy that an electron has to bring for the parts at rest, with no barrier or resonance calculated, and a negative one means that the step gives out energy. Single points in PySCF, in a triple-zeta basis with diffuse functions (quadruple zeta for CCSD(T)), on ωB97X-D3(BJ) structures, with a shared spin–orbit shift and, unless the value is vertical, zero-point energy. A member may never have been made. Each ion has the lowest form that any start reached. Other isomers weren't searched for, and may lie lower. Thresholds of attachment aren't checked against measurements."], "members": [{"member": "e⁻ + MgCp(OtBu) → Mg(OtBu) + Cp⁻ (X = Cp)", "ωB97M-V": 1.81, "PBE0-D3(BJ)": 1.67, "r²SCAN-D4": 1.68, "B2GP-PLYP-D3(BJ)": 1.7}, {"member": "e⁻ + MgCl(OtBu) → Mg(OtBu) + Cl⁻ (X = Cl)", "ωB97M-V": 1.29, "PBE0-D3(BJ)": 1.13, "r²SCAN-D4": 1.15, "B2GP-PLYP-D3(BJ)": 1.21, "CCSD(T)": 1.27}, {"member": "e⁻ + Mg(NH2)(OtBu) → Mg(OtBu) + NH2⁻ (X = NH2, amido)", "ωB97M-V": 2.97, "PBE0-D3(BJ)": 2.79, "r²SCAN-D4": 2.76, "B2GP-PLYP-D3(BJ)": 2.85, "CCSD(T)": 2.86}, {"member": "e⁻ + Mg(OH)(OtBu) → Mg(OtBu) + OH⁻ (X = OH, hydroxo)", "ωB97M-V": 2.98, "PBE0-D3(BJ)": 2.79, "r²SCAN-D4": 2.81, "B2GP-PLYP-D3(BJ)": 2.85, "CCSD(T)": 2.92}], "agreement": {"margin": 0.05, "all methods": {"on_each_member's_sign": {"agree": 4, "disagree": 0}, "on_each_pair's_order": {"agree": 5, "disagree": 0, "too_close_to_tell": 1}}, "PBE0-D3(BJ) against ωB97M-V": {"on_each_member's_sign": {"agree": 4, "disagree": 0}, "on_each_pair's_order": {"agree": 5, "disagree": 0, "too_close_to_tell": 1}, "mean_difference": -0.168, "mean_absolute_difference_as_percent_of_the_mean_size": 7.4, "mean_absolute_difference_in_changes_between_members_as_percent_of_their_mean_size": 2.7}, "r²SCAN-D4 against ωB97M-V": {"on_each_member's_sign": {"agree": 4, "disagree": 0}, "on_each_pair's_order": {"agree": 5, "disagree": 0, "too_close_to_tell": 1}, "mean_difference": -0.163, "mean_absolute_difference_as_percent_of_the_mean_size": 7.2, "mean_absolute_difference_in_changes_between_members_as_percent_of_their_mean_size": 4.3}, "B2GP-PLYP-D3(BJ) against ωB97M-V": {"on_each_member's_sign": {"agree": 4, "disagree": 0}, "on_each_pair's_order": {"agree": 5, "disagree": 0, "too_close_to_tell": 1}, "mean_difference": -0.11, "mean_absolute_difference_as_percent_of_the_mean_size": 4.9, "mean_absolute_difference_in_changes_between_members_as_percent_of_their_mean_size": 2.6}, "CCSD(T) against ωB97M-V": {"on_each_member's_sign": {"agree": 3, "disagree": 0}, "on_each_pair's_order": {"agree": 2, "disagree": 0, "too_close_to_tell": 1}, "mean_difference": -0.0633, "mean_absolute_difference_as_percent_of_the_mean_size": 2.6, "mean_absolute_difference_in_changes_between_members_as_percent_of_their_mean_size": 5.3}}}, {"quantity": "the threshold at 0 K of dissociative ionisation, in eV", "methods_and_checks": ["A threshold is the least energy that an electron has to bring for the parts at rest, with no barrier or resonance calculated, and a negative one means that the step gives out energy. Single points in PySCF, in a triple-zeta basis with diffuse functions (quadruple zeta for CCSD(T)), on ωB97X-D3(BJ) structures, with a shared spin–orbit shift and, unless the value is vertical, zero-point energy. A member may never have been made. Each ion has the lowest form that any start reached. Other isomers weren't searched for, and may lie lower. The check that follows covers only the members that are marked as within it. On 16 measured thresholds of dissociative ionisation (of halomethanes, three hydrides and three carbonyls), ωB97M-V is off by a mean of 0.25 eV (2.1%), which passes the limit of 3% that was set beforehand, as do its trends."], "members": [{"member": "e⁻ + MgCp(OtBu) → Mg(OtBu)⁺ (rearranged) + Cp + 2 e⁻ (X = Cp)", "note": "Mg(OtBu)⁺ has 1 new Mg–C contact at a bonding distance (2.29 Å). So this value isn't comparable with an intact ion's.", "ωB97M-V": 10.57, "PBE0-D3(BJ)": 10.52, "r²SCAN-D4": 10.46, "B2GP-PLYP-D3(BJ)": 10.66}, {"member": "e⁻ + MgCl(OtBu) → Mg(OtBu)⁺ (rearranged) + Cl + 2 e⁻ (X = Cl)", "note": "Mg(OtBu)⁺ has 1 new Mg–C contact at a bonding distance (2.29 Å). So this value isn't comparable with an intact ion's.", "ωB97M-V": 11.86, "PBE0-D3(BJ)": 11.78, "r²SCAN-D4": 11.81, "B2GP-PLYP-D3(BJ)": 11.85, "CCSD(T)": 11.87}, {"member": "e⁻ + Mg(NH2)(OtBu) → Mg(OtBu)⁺ (rearranged) + NH2 + 2 e⁻ (X = NH2, amido)", "note": "Mg(OtBu)⁺ has 1 new Mg–C contact at a bonding distance (2.29 Å). So this value isn't comparable with an intact ion's.", "ωB97M-V": 10.61, "PBE0-D3(BJ)": 10.46, "r²SCAN-D4": 10.38, "B2GP-PLYP-D3(BJ)": 10.62, "CCSD(T)": 10.66}, {"member": "e⁻ + Mg(OH)(OtBu) → Mg(OtBu)⁺ (rearranged) + OH + 2 e⁻ (X = OH, hydroxo)", "note": "Mg(OtBu)⁺ has 1 new Mg–C contact at a bonding distance (2.29 Å). So this value isn't comparable with an intact ion's.", "ωB97M-V": 11.66, "PBE0-D3(BJ)": 11.49, "r²SCAN-D4": 11.52, "B2GP-PLYP-D3(BJ)": 11.72, "CCSD(T)": 11.78}], "agreement": {"margin": 0.05, "all methods": {"on_each_member's_sign": {"agree": 4, "disagree": 0}, "on_each_pair's_order": {"agree": 5, "disagree": 0, "too_close_to_tell": 1}}, "PBE0-D3(BJ) against ωB97M-V": {"on_each_member's_sign": {"agree": 4, "disagree": 0}, "on_each_pair's_order": {"agree": 5, "disagree": 0, "too_close_to_tell": 1}, "mean_difference": -0.112, "mean_absolute_difference_as_percent_of_the_mean_size": 1.0, "mean_absolute_difference_in_changes_between_members_as_percent_of_their_mean_size": 8.7}, "r²SCAN-D4 against ωB97M-V": {"on_each_member's_sign": {"agree": 4, "disagree": 0}, "on_each_pair's_order": {"agree": 5, "disagree": 0, "too_close_to_tell": 1}, "mean_difference": -0.132, "mean_absolute_difference_as_percent_of_the_mean_size": 1.2, "mean_absolute_difference_in_changes_between_members_as_percent_of_their_mean_size": 11.6}, "B2GP-PLYP-D3(BJ) against ωB97M-V": {"on_each_member's_sign": {"agree": 4, "disagree": 0}, "on_each_pair's_order": {"agree": 5, "disagree": 0, "too_close_to_tell": 1}, "mean_difference": 0.0375, "mean_absolute_difference_as_percent_of_the_mean_size": 0.4, "mean_absolute_difference_in_changes_between_members_as_percent_of_their_mean_size": 7.1}, "CCSD(T) against ωB97M-V": {"on_each_member's_sign": {"agree": 3, "disagree": 0}, "on_each_pair's_order": {"agree": 3, "disagree": 0}, "mean_difference": 0.06, "mean_absolute_difference_as_percent_of_the_mean_size": 0.5, "mean_absolute_difference_in_changes_between_members_as_percent_of_their_mean_size": 8.8}}}, {"quantity": "the threshold at 0 K of dissociative attachment, with the electron on what remains, in eV", "methods_and_checks": ["A threshold is the least energy that an electron has to bring for the parts at rest, with no barrier or resonance calculated, and a negative one means that the step gives out energy. Single points in PySCF, in a triple-zeta basis with diffuse functions (quadruple zeta for CCSD(T)), on ωB97X-D3(BJ) structures, with a shared spin–orbit shift and, unless the value is vertical, zero-point energy. A member may never have been made. Each ion has the lowest form that any start reached. Other isomers weren't searched for, and may lie lower. Thresholds of attachment aren't checked against measurements."], "members": [{"member": "e⁻ + MgCp(OtBu) → Mg(OtBu)⁻ + Cp (X = Cp)", "ωB97M-V": 2.27, "PBE0-D3(BJ)": 2.18, "r²SCAN-D4": 2.22, "B2GP-PLYP-D3(BJ)": 2.38}, {"member": "e⁻ + MgCl(OtBu) → Mg(OtBu)⁻ + Cl (X = Cl)", "ωB97M-V": 3.56, "PBE0-D3(BJ)": 3.44, "r²SCAN-D4": 3.58, "B2GP-PLYP-D3(BJ)": 3.57, "CCSD(T)": 3.5}, {"member": "e⁻ + Mg(NH2)(OtBu) → Mg(OtBu)⁻ + NH2 (X = NH2, amido)", "ωB97M-V": 2.31, "PBE0-D3(BJ)": 2.12, "r²SCAN-D4": 2.15, "B2GP-PLYP-D3(BJ)": 2.34, "CCSD(T)": 2.29}, {"member": "e⁻ + Mg(OH)(OtBu) → Mg(OtBu)⁻ + OH (X = OH, hydroxo)", "ωB97M-V": 3.36, "PBE0-D3(BJ)": 3.15, "r²SCAN-D4": 3.28, "B2GP-PLYP-D3(BJ)": 3.44, "CCSD(T)": 3.41}], "agreement": {"margin": 0.05, "all methods": {"on_each_member's_sign": {"agree": 4, "disagree": 0}, "on_each_pair's_order": {"agree": 5, "disagree": 0, "too_close_to_tell": 1}}, "PBE0-D3(BJ) against ωB97M-V": {"on_each_member's_sign": {"agree": 4, "disagree": 0}, "on_each_pair's_order": {"agree": 5, "disagree": 0, "too_close_to_tell": 1}, "mean_difference": -0.152, "mean_absolute_difference_as_percent_of_the_mean_size": 5.3, "mean_absolute_difference_in_changes_between_members_as_percent_of_their_mean_size": 8.7}, "r²SCAN-D4 against ωB97M-V": {"on_each_member's_sign": {"agree": 4, "disagree": 0}, "on_each_pair's_order": {"agree": 5, "disagree": 0, "too_close_to_tell": 1}, "mean_difference": -0.0675, "mean_absolute_difference_as_percent_of_the_mean_size": 2.7, "mean_absolute_difference_in_changes_between_members_as_percent_of_their_mean_size": 11.6}, "B2GP-PLYP-D3(BJ) against ωB97M-V": {"on_each_member's_sign": {"agree": 4, "disagree": 0}, "on_each_pair's_order": {"agree": 5, "disagree": 0, "too_close_to_tell": 1}, "mean_difference": 0.0575, "mean_absolute_difference_as_percent_of_the_mean_size": 2.0, "mean_absolute_difference_in_changes_between_members_as_percent_of_their_mean_size": 7.1}, "CCSD(T) against ωB97M-V": {"on_each_member's_sign": {"agree": 3, "disagree": 0}, "on_each_pair's_order": {"agree": 3, "disagree": 0}, "mean_difference": -0.01, "mean_absolute_difference_as_percent_of_the_mean_size": 1.4, "mean_absolute_difference_in_changes_between_members_as_percent_of_their_mean_size": 8.8}}}]}